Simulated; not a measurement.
{"formula": "Na4PbO4", "space_group": "P-1", "property": "point defect", "of": {"defect": "Sb on Pb's site"}, "method": {"name": "r²SCAN supercell at one k-point, searched from several starting structures in PBEsol, corrected for its size, and set against HSE06's band edges", "program": "VASP 6.6.1, with our DFT code for the band edges and the permittivity, and pydefect 0.10.1 for the correction"}, "notes": ["Charges from +1 to −1 were calculated, in a supercell of 54 atoms whose images lie 9.8 Å apart. There, at one mean-value k-point, away from Γ, VASP relaxed ten defect structures with PBEsol, and then, with r²SCAN, the best at each charge that the defect held. A relaxation stops, often at its first step in the second functional, once it is predicted to gain under 4 meV more in the first or 8 meV in the second, and that gain is counted. One that runs out of steps may have up to 50 meV left. The size correction (after Kumagai and Oba) uses a static permittivity of 6.7 to 8.5 by axis.", "Only the nearest neighbours are listed, so longer bonds may be left out.", "The remaining notes are on the crystal's structure and ground state.", "The gap in r²SCAN is typically 20 to 30% too narrow, by our tests."], "caution": "Some of these results are doubtful; see the notes after them.", "values": {"stable_charges": null, "transition_levels": null, "formation_energy_with_fermi_level_at_valence_band_top_eV": null, "formation_energy_with_fermi_level_in_mid_gap_eV": null}, "structure": {"cell": {"a": 5.931, "b": 5.936, "c": 8.965, "alpha": 70.93, "beta": 82.49, "gamma": 68.76}, "sites": [["Na", "2i", 0.2214, 0.1121, 0.2054], ["Na", "2i", 0.2357, 0.9808, 0.5677], ["Na", "2i", 0.2461, 0.564, 0.4086], ["Na", "2i", 0.2518, 0.7481, 0.9949], ["Pb", "2i", 0.225, 0.3389, 0.7709], ["O", "2i", 0.0107, 0.1155, 0.8041], ["O", "2i", 0.0147, 0.685, 0.6225], ["O", "2i", 0.3419, 0.348, 0.9734], ["O", "2i", 0.4915, 0.1996, 0.6146]], "relaxed_in": "r²SCAN", "starting_structure": "a calculated one from the Materials Project"}, "ground_state": {"method": "r²SCAN", "program": "our DFT code", "energy_above_hull_meV_per_atom": 22, "magnetic_order": "none"}, "notes_on_the_results": {"notes": ["The band edges are HSE06's, by our DFT code, 2.8 eV apart. Aligned by the mean electrostatic potential, HSE06's valence-band top lies 0.70 eV below r²SCAN's, and its conduction-band bottom 0.30 eV above r²SCAN's, whose gap is 1.82 eV with the supercell's settings. These values leave out spin–orbit coupling, which hardly changes the ground state's gap. Unless it is said below, a deep level stays put while those edges move, so its depth changes by that edge's shift.", "The defect's levels aren't settled, since at a charge of −1 the whole cell rearranged. Started from the same rearrangement, the perfect supercell gains nothing that matters in PBEsol, so the rearrangement is the defect's own, and reaches too far for this cell.", "The study goes on without counting those runs of the defect, so none of the numbers below is settled. That leaves no calculated state at a charge of −1, though one there may be stable. It may lie far lower, so any formation energy below may be far too high, and any charge beyond those that were calculated is a guess. As the Fermi level rises through the gap, the defect's charge goes from +1 to 0. (+1/0) isn't settled: at a charge of 0, the search for a trapped electron found only one that has at most a quarter of its orbital on any one atom, and whose depth this method can't give. Such a carrier can still be a small polaron that one atom shares with its neighbours. By r²SCAN or r²SCAN+rVV10, with the self-interaction taken out, most that we examined had over two thirds of their orbital on seven atoms. It isn't known whether the defect can turn negative.", "At a charge of +1, it has 4 O at 1.88 to 1.91 Å, where Pb had 4 O at 2.05 to 2.09 Å.", "Formation energy, not settled: −0.40 eV with the Fermi level in mid-gap (−1.80 eV at the valence-band top and 0.90 eV or less at the conduction-band bottom), under the conditions of growth that favour the defect most, with chemical potentials, counted from the elements at 0 K, of −4.25 eV for Sb and −1.43 eV for Pb, in equilibrium with solid Na₂PbO₃ from the Materials Project, solid Na₆PbO₅ from the Materials Project, solid Na₆Pb₂O₅ (structure by analogy) and solid Na₅SbO₅ (structure by analogy). Where the energy is below zero, the defect would form until it had moved the Fermi level. These energies put the crystal 22 meV per atom above its competing phases of other formulas, which is within the functional's error, so it is taken as level with them, which narrows the chemical potentials' range or fixes them.", "At a charge of −1 at least one starting structure didn't settle, or rearranged the whole cell, and is left out. At a charge of −1 the extra electrons spread widely from each of the search's usual starting structures that settled in PBEsol, whose conduction band lies too low. So four distorted starting structures were relaxed again at a k-point where that band lies 0.50 eV higher. The lowest structure that kept those electrons localised is the best at that charge back at the usual k-point, but its distortion reaches too far for this cell. A DX centre isn't ruled out.", "These further numbers aren't settled. A state at a charge of −1 isn't counted, since the whole cell rearranged. If it is counted, then by r²SCAN's own states, at +1 and −1, the uncounted state at a charge of −1 misses being stable by 0.11 eV. At a charge of 0 the search for a trapped electron found one that is bound by 0.41 eV, but only 23% of it lies on its leading atom. The distortion that traps the electron costs 0.84 eV, so that its light would peak at 1.56 eV.", "The remaining notes are on the crystal's structure and ground state.", "Learned potentials relaxed some other structures of this formula and put them higher, and DFT didn't calculate them, so one may still be lower."], "on_the_method": {"known_error": "Twenty donors' levels were 0.15 eV from measured ones on average, but the seven deeper than 0.1 eV were 0.4 off and the worst 1.4; formation energies were 0.5 eV off for Schottky and Frenkel pairs, nearly all in halides, and a like calculation of neutral oxygen vacancies was 0.8 eV off."}}, "run_times": {"this_property": ["Our DFT code, r²SCAN single point (18 atoms, 32 k-points): 19 s on 4 vCPUs (AMD EPYC).", "Our DFT code, HSE06 single point (18 atoms, 32 k-points): 1.8 min on 16 vCPUs (AMD EPYC).", "Our DFT code, r²SCAN single point with band energies (18 atoms, 75 k-points, bands at 4 k-points): 8 s on 16 vCPUs (AMD EPYC).", "Our DFT code, r²SCAN DFPT Γ-point phonons, permittivity and Born charges with their ground state (18 atoms, 60 k-points, further k-points of its own for the field's response): 94 s on 16 vCPUs (AMD EPYC).", "pydefect, finite-size charge corrections, 19 runs: 2 to 3 s each on 4 vCPUs, summing to 43 s.", "Its runs, timed or not, include those on the perfect crystal, and any on an element, but not those behind its hull of competing phases."]}}